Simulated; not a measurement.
{"formula": "MgZnTe2", "space_group": "P3m1", "property": "effective masses", "method": {"name": "r²SCAN+rVV10 without spin–orbit coupling or phonons, as the bare bands' conductivity masses, averaged over each edge's carriers at 300 K", "program": "The DFT code and BoltzTraP2 26.3.1", "known_error": "In our tests against HSE06 with spin–orbit coupling, r²SCAN's mean masses were 8% off for the electrons of 12 semiconductors and 13% off for the holes of nine, which were mostly too light."}, "notes": ["A carrier's mass is the harmonic mean over directions.", "The distance to the next band is the least at one k-point, among the states within 0.1 eV of the edge.", "Spin–orbit coupling on its heavy atoms can change the masses markedly.", "Spin–orbit coupling splits a degenerate valence top, and can make the holes' density-of-states mass lighter.", "The remaining notes are on the crystal's structure and ground state.", "The gap in r²SCAN+rVV10 is typically 20 to 30% too narrow, by our tests.", "With spin–orbit coupling a gap in r²SCAN+rVV10 is usually too narrow, so it needn't be nearer the real one than the gap without."], "caution": "The crystal's structure or ground state is in some doubt; see the notes after the results.", "values": {"electron_mass_mₑ": 0.15, "electron_masses_by_direction_mₑ": {"in the ab plane": 0.13, "along c": 0.23}, "electron_density_of_states_mass_mₑ": 0.15, "effective_density_of_conduction_states_at_300_K_per_cm3": 1.5e+18, "conduction_bottom_at": "Γ", "distance_to_the_next_conduction_band_eV": 1.53, "hole_mass_mₑ": 0.97, "hole_masses_by_direction_mₑ": {"in the ab plane": 0.8, "along c": 1.7}, "hole_density_of_states_mass_mₑ": 1.6, "effective_density_of_valence_states_at_300_K_per_cm3": 5.2e+19, "valence_top_at": "Γ", "distance_to_the_next_valence_band_eV": 0.0}, "structure": {"cell": {"a": 4.411, "c": 7.3}, "sites": [["Mg", "1a", 0, 0, 0], ["Zn", "1b", "1/3", "2/3", 0.4986], ["Te", "1a", 0, 0, 0.3829], ["Te", "1b", "1/3", "2/3", 0.8605]], "relaxed_in": "r²SCAN+rVV10", "starting_structure": "a calculated one from the Alexandria database"}, "ground_state": {"method": "r²SCAN+rVV10", "program": "dft", "energy_above_hull_meV_per_atom": 27, "magnetic_order": "none"}, "notes_on_the_results": {"notes": ["Two bands meet at the valence top.", "The remaining notes are on the crystal's structure and ground state.", "Another structure of this formula, one from Alexandria in space group I-42d, lies 11 meV per atom below the crystal."]}, "run_times": {"this_property": ["r²SCAN+rVV10 single point with band energies, 6 runs (4 atoms, 100 k-points): from 7 s (bands at 54 k-points) to 12 s (bands at 135 k-points) on 4 vCPUs (AMD EPYC), summing to 63 s.", "BoltzTraP2, band interpolation and Boltzmann transport (4 atoms, 4 bands, 493 irreducible k-points): 21 s on 4 vCPUs (AMD EPYC).", "Together these used 5.6 vCPU-minutes."]}}